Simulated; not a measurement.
{"formula": "Cs2Li12Te7", "space_group": "P-3", "property": "Bader charges", "method": {"name": "r²SCAN+rVV10, with Bader's analysis of the density", "program": "our DFT code", "known_error": "In our tests on over 100 crystals, our DFT code's and VASP's mean charges of an element differed by 0.01 e in the median, and by about 0.3 e at most, in perchlorates, where our DFT code's match a calculation with all the electrons."}, "notes": ["A Bader charge is not an oxidation state: in a salt it's usually smaller, and in an alloy it also counts how the atoms share the space.", "Our own script averages the atoms' charges, and gives any maximum of the density on a bond between two like atoms of a non-metal or metalloid to those atoms.", "The values leave out spin–orbit coupling.", "The remaining notes are on the crystal's structure and ground state.", "The gap in r²SCAN+rVV10 is typically 20 to 30% too narrow, by our tests."], "structure": {"cell": {"a": 11.456, "c": 4.618}, "sites": [["Cs", "2d", "1/3", "2/3", 0.2446], ["Li", "6g", 0.0573, 0.4299, 0.7512], ["Li", "6g", 0.121, 0.2507, 0.236], ["Te", "1a", 0, 0, 0], ["Te", "6g", 0.0941, 0.6989, 0.743]], "relaxed_in": "r²SCAN+rVV10", "starting_structure": "a calculated one from the Alexandria database"}, "values": {"mean_charges_e": {"Cs": 0.7, "Li": 0.88, "Te": -1.71}, "mean_basin_volumes_Å3": {"Cs": 36.0, "Li": 4.2, "Te": 57.4}}, "ground_state": {"method": "r²SCAN+rVV10", "program": "our DFT code", "energy_above_hull_meV_per_atom": 28, "magnetic_order": "none"}, "run_times": {"this_property": ["Our DFT code, r²SCAN+rVV10 single point with Bader charges (21 atoms, 81 k-points): 17 s on 16 vCPUs (Intel Xeon)."]}}